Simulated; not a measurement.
{"formula": "YHfNi2P2", "space_group": "P6_3/mmc", "property": "relaxed structure and formation energy", "method": {"name": "r²SCAN", "program": "dft", "known_error": "On compounds other than oxides and halides in our tests, it missed measured formation enthalpies by 0.06 eV per atom and volumes by 1.6% on average. Its competing phases and elements may have used any of our builds. Put on one zero, their energies agreed within 0.13 meV per atom in nine of ten, but about one magnetic run in fifty ended in another state."}, "notes": ["A learned potential took the relaxation's first steps, and DFT finished it. No distortion of lower symmetry was looked for, except any that an order of spins or orbitals brings, so the crystal may be unstable against one.", "The values with spin–orbit coupling rest on a further run, with no atom moved. All the others leave it out.", "The hull is built from a list of measured and predicted phases of these elements, in the same method. Most of those were relaxed by a learned potential and then loosely by DFT, which in a few left the potential's cell as it was.", "In our tests the cohesive energies of 22 transition metals missed by 0.4 eV per atom on average, and a compound carries its elements' errors in proportion.", "The states at the Fermi level are averaged over about 0.1 eV.", "Our list of phases has no other structure of this formula, so none was compared."], "values": {"formation_energy_eV_per_atom": -1.242, "energy_above_hull_meV_per_atom": 5, "cohesive_energy_eV_per_atom": 5.67, "band_gap_eV": 0.0, "states_at_fermi_level_per_eV_per_atom": 0.4, "unenhanced_sommerfeld_coefficient_mJ_per_K2_per_mol_of_atoms": 0.93, "density_g_per_cm3": 7.93, "volume_Å3_per_atom": 15.58, "magnetic_order": "none", "formation_energy_with_spin_orbit_eV_per_atom": -1.241, "band_gap_with_spin_orbit_eV": 0.0, "states_at_fermi_level_with_spin_orbit_per_eV_per_atom": 0.4, "dimensions_of_bonding": 3, "is_polar": false, "nearest_neighbours_Å": {"Ni–P": 2.18, "Hf–Ni": 2.77, "Y–P": 2.95}, "neighbours": {"Y": "6 P at 2.95 Å and 6 Ni at 3.01 Å [YP₆ trigonal prism]", "Hf": "6 Ni at 2.77 Å and 6 P at 2.83 Å [HfP₆ octahedron, angles 84 to 96°]", "Ni": "3 P at 2.18 Å, 3 Hf at 2.77 Å and 3 Y at 3.01 Å [NiP₃ trigonal plane]", "P": "3 Ni at 2.18 Å, 3 Hf at 2.83 Å and 3 Y at 2.95 Å"}, "shortest_distances_of_other_pairs_Å": {"Y–Y": 3.78, "Hf–Hf": 3.78, "Ni–Ni": 3.78, "Y–Hf": 3.79}, "lowest_mixture_of_other_formulas": [{"formula": "HfNiP", "space_group": "P-6m2", "share_of_atoms": 0.5, "formation_energy_eV_per_atom": -1.16, "structure_is_from": "Alexandria"}, {"formula": "YNiP", "space_group": "P6_3/mmc", "share_of_atoms": 0.5, "formation_energy_eV_per_atom": -1.334, "structure_is_from": "the Materials Project"}], "energy_above_that_mixture_meV_per_atom": 5}, "structure": {"cell": {"a": 3.777, "c": 15.14}, "sites": [["Y", "2b", 0, 0, 0.25], ["Hf", "2a", 0, 0, 0], ["Ni", "4f", "1/3", "2/3", 0.1131], ["P", "4f", "1/3", "2/3", 0.6187]], "relaxed_in": "r²SCAN", "before_relaxation": {"source": "a calculated one, made by putting other elements into a structure from the Materials Project or the Crystallography Open Database and relaxing it with the learned potential PET-OMat", "space_group": "P6_3/mmc", "cell": {"a": 3.803, "c": 15.025}, "sites": [["Y", "2b", 0, 0, 0.25], ["Hf", "2a", 0, 0, 0], ["Ni", "4f", "1/3", "2/3", 0.1137], ["P", "4f", "1/3", "2/3", 0.6178]]}}, "notes_on_the_results": {"notes": ["Through its 6 P, Y shares faces with 2 Hf, edges with 6 Y and 6 Ni, and corners with 12 Hf and 6 Ni. Through its 6 P, Hf shares faces with 2 Y, edges with 6 Hf and 6 Ni, and corners with 12 Y and 6 Ni. Through its 3 P, Ni shares edges with 3 Y and 3 Hf, and corners with 3 Y, 3 Hf and 6 Ni (Ni–P–Ni 120°).", "The formation energy is relative to hcp Y (ferromagnetic in r²SCAN, unlike the real metal; the moments lower that metal by about 40 meV per Y atom), hcp Hf, ferromagnetic fcc Ni and black P (measured enthalpies usually start from red P or else from white P, which lies higher).", "No lower state came from starting with parallel spins."]}, "run_times": {"relaxation_and_ground_state": ["r²SCAN single point, 5 runs (12 atoms): from 12 s (300 k-points, light settings) to 29 s (676 k-points) on 4 vCPUs (AMD EPYC), summing to 89 s.", "r²SCAN relaxation (12 atoms, 300 k-points, 5 steps): 13 s on 16 vCPUs (AMD EPYC).", "r²SCAN single point with band energies (12 atoms, 363 k-points, bands at 123 k-points): 12 s on 16 vCPUs (AMD EPYC).", "r²SCAN single point with density of states (12 atoms, 128 k-points, 1,024-point k-mesh for the density of states): 14 s on 4 vCPUs (AMD EPYC).", "r²SCAN+SOC single point with density of states (12 atoms, 128 k-points, 1,024-point k-mesh for the density of states): 27 s on 16 vCPUs (AMD EPYC).", "Together these used 21 vCPU-minutes."]}}